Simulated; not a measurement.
{"formula": "CdS", "space_group": "F-43m", "property": "the elastic constants, and the bulk, shear and Young's moduli", "method": {"name": "small strains, starting from the crystal as relaxed in vdW-DF-cx", "program": "VASP 6.6.1", "run_in": "vdW-DF-cx", "as_run": ["VASP strained the relaxed crystal, in vdW-DF-cx."], "in_general": "The cell is strained slightly along each independent direction, its atoms are relaxed, and the elastic constants are read from the stresses, in the ground state's own method and magnetic order. The moduli are Hill's means for a dense polycrystal at 0 K. They say how a perfect crystal gives at first, and nothing of when it yields or breaks. Our DFT code, VASP or ABINIT gives the forces and stresses, and our own scripts fit the constants to them. Outside our DFT code they also relax the atoms, and they correct VASP's stress for its cutoff."}, "notes": ["VASP strained the relaxed crystal, in vdW-DF-cx."], "values": {"bulk_modulus_in_GPa": 60, "shear_modulus_in_GPa": 16, "Young's_modulus_in_GPa": 43}, "structure": {"cell": {"a": 5.843}, "sites": [["Cd", "4a", 0, 0, 0], ["S", "4c", 0.25, 0.25, 0.25]], "relaxed_in": "vdW-DF-cx", "starting_structure": "a measured one from the Crystallography Open Database"}, "notes_on_the_results": {"notes": ["Elastic constants in GPa (atoms relaxed under strains of about 1%): C₁₁ = 71.1, C₁₂ = 54.3, C₄₄ = 23.7.", "A polycrystal, by Hill's mean: bulk modulus 59.9 GPa, shear modulus 15.7 GPa, Young's modulus 43.2 GPa, Poisson's ratio 0.38."]}, "run_times": {"this_calculation": ["The learned potential PET-OMat, finite-difference Hessian to precondition DFT's relaxation, 2 runs (2 atoms): 9 s each on 4 vCPUs (AMD EPYC).", "VASP, vdW-DF-cx relaxation in a fixed cell for the elastic constants, 2 runs (2 atoms, 7×7×7 k-mesh, 3 steps): 34 to 49 s each on 16 vCPUs.", "Together these used 23 vCPU-minutes."]}}